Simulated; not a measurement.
{"formula": "Pt2Sn3", "space_group": "P6_3/mmc", "property": "dilute substitutional solute", "of": {"solute": "Hf"}, "method": {"name": "r²SCAN supercell, relaxed in a fixed cell and corrected for its strain", "program": "dft", "known_error": "In pure non-magnetic metals, plain r²SCAN missed 22 measured heats of solution by 0.13 eV on average and up to 0.5, 32 changes of volume by 0.6 Å³ and up to 3.8, with transition metals' the worst, and 18 bindings with a vacancy by 0.07 eV and up to 0.2, and all three heats at saturation were 0.3 to 0.7 eV too high; no compound was checked."}, "notes": ["One atom of Hf took the place of one of Sn or Pt in a supercell of 70 atoms that repeats every 11.6 Å, and the atoms were relaxed in the fixed cell. Each of three unlike sites was calculated.", "An element's sites are numbered in the order in which the structure lists them.", "The values leave out spin–orbit coupling."], "structure": {"cell": {"a": 4.37, "c": 13.058}, "sites": [["Pt", "4f", "1/3", "2/3", 0.1429], ["Sn", "2b", 0, 0, 0.25], ["Sn", "4f", "1/3", "2/3", 0.5711]], "relaxed_in": "r²SCAN", "starting_structure": "a measured one from the Crystallography Open Database"}, "values": {"replaces": "Sn", "site": ["Sn", "4f", "1/3", "2/3", 0.5711], "heat_of_solution_from_its_element_eV": -1.3, "chemical_potential_of_the_replaced_atom_for_that_heat_from_its_element_eV": -0.13, "heat_of_solution_at_saturation_eV": 0.74, "change_of_volume_Å3_per_solute_atom": -0.7}, "ground_state": {"method": "r²SCAN", "program": "dft", "energy_above_hull_meV_per_atom": 0, "magnetic_order": "none"}, "notes_on_the_results": {"notes": ["Its heat of solution on Sn2 is −1.30 eV, counted from hcp Hf (space group P6_3/mmc), so dissolving it gives off heat. That is for the growth of the host that favours the solute most, with a chemical potential, counted from the element at 0 K, of −0.13 eV for Sn, in equilibrium with solid PtSn from the Materials Project. The heat would be −1.28 eV on Sn1 and 0.78 eV on Pt, in the growth that favours each. So those differences needn't be site preferences. The Hf prefers the site of Sn2 to that of Pt by 2.17 eV where the host is grown poorest in Sn, and the site of Sn2 to that of Pt by 2.02 eV where it is poorest in Pt. At saturation the heat on Sn2 is 0.74 eV, with chemical potentials, counted from the elements at 0 K, of −2.04 eV for Hf and −0.13 eV for Sn, in equilibrium with solid PtSn from the Materials Project and solid HfPtSn from OQMD. That heat depends on how stable solid HfPtSn really is, for which only a predicted structure was used. The higher the heat at saturation, the less dissolves.", "With the Hf on Sn2, relaxing moves the nearest atoms: 4 Pt by 0.07 Å inwards on average; 3 Sn by 0.01 Å inwards. The Hf ends 0.05 Å off the site, and as nearest neighbours has 4 Pt at 2.62 to 2.74 Å and 3 Sn at 3.16 Å. By the cell's stress and the host's bulk modulus, each atom of Hf would shrink the crystal by 0.7 Å³, or 3% of a mean atom's volume. This state has no moments, and no run started with one on the solute.", "On Sn1 the Hf would change the volume by −2.1 Å³, and has 6 Pt at 2.86 Å and 6 Sn at 3.40 Å. On Pt it would change the volume by +14.4 Å³, and has 1 Pt at 2.62 Å and 7 Sn at 2.85 to 2.98 Å.", "No site between the atoms was calculated. Each cell was relaxed again after the Hf had been pushed 0.3 Å off its place, so that no symmetry could hold it. That gained no more than 0.02 eV. A lower form may still have been missed. Zero-point motion and the entropy of vibrations are left out."]}, "run_times": {"this_property": ["Choice of a supercell: 2 s on 16 vCPUs (AMD EPYC).", "r²SCAN single point, 3 runs (10 atoms, 875 k-points): 24 to 25 s each on 4 vCPUs (AMD EPYC), summing to 74 s.", "r²SCAN single point, 6 runs (70 atoms): from 74 s (18 k-points, spin-polarised) to 3.2 min (5×5×5 k-mesh) on 16 vCPUs (AMD EPYC), summing to 13 min.", "r²SCAN relaxation in a fixed cell, 9 runs (70 atoms, 18 k-points): from 65 s (4 steps) to 3.6 min (5 steps) on 16 vCPUs (AMD EPYC), summing to 17 min.", "Together these used 8.1 vCPU-hours.", "Its runs, timed or not, include those on the perfect crystal, but not any shared ones behind its elements' energies and its competing phases."]}}